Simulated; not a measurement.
{"formula": "BaSrMgAg", "space_group": "F-43m", "property": "optical response and colour of a metal", "method": {"name": "r²SCAN", "program": "dft", "known_error": "In our tests on 21 metals, its reflectance near 633 nm missed the measured one by 4 percentage points in the median, but by 19 to 28 in copper, TiN and AuAl₂, and in an earlier test by 38 in VN."}, "notes": ["The spectrum is that of independent particles, without local fields or spin–orbit coupling. The free electrons' damping isn't calculated, but taken as 0.1 eV. The transitions between bands are smeared by 0.1 eV, and their lifetimes, which would smooth peaks and dips, are left out.", "A reflectance is a flat surface's at normal incidence, and the colour is that of its mirror reflection in daylight. They and ε are means over polarisations. The film is free-standing and has that mean ε, and the sunlight is AM1.5G. The sphere is far smaller than the wavelength, and a value for a range is a mean over photon energy. The dip is the lowest clear local minimum from 390 to 750 nm, and its place is only rough.", "r²SCAN puts the filled d bands of Ag too high, so any transitions from them begin too low, in a true metal by some tenths of an eV.", "The lowest plasmon is taken as the first energy at which ε₁ rises through zero with an ε₂ under 2, or under 5 if that zero is sharp. The strongest peak of energy loss can lie far higher. Over 8 eV ε₁ often grazes zero, so the plasmon can be many eV wide, and another zero could have counted. Its energy hasn't been tested against measurement."], "structure": {"cell": {"a": 8.28}, "sites": [["Ba", "4a", 0, 0, 0], ["Sr", "4b", 0.5, 0.5, 0.5], ["Mg", "4c", 0.25, 0.25, 0.25], ["Ag", "4d", 0.75, 0.75, 0.75]], "relaxed_in": "r²SCAN", "starting_structure": "a calculated one from the Alexandria database"}, "values": {"unscreened_plasma_energy_of_free_electrons_eV": 3.98, "lowest_plasmon_eV": 8.01, "interband_onset_eV": null, "reflectance_percent": {"450 nm": 54, "550 nm": 45, "633 nm": 30, "650 nm": 30}, "permittivity_at_633_nm": {"ε1": 2.4, "ε2": 6.8}, "dip_in_reflectance": {"wavelength_nm": 650, "reflectance_percent": 30}, "interband_ε2": {"0.5 eV": 78, "0.75 eV": 30, "1 eV": 10, "1.25 eV": 6.0, "1.5 eV": 5.4, "2 eV": 7.4, "3 eV": 6.2, "5 eV": 2.5}, "colour_CIELAB": {"L*": 72, "a*": -9, "b*": -12, "C*": 15}, "sunlight_absorbed_by_an_opaque_piece_percent": 41, "daylight_through_a_10_nm_film_percent": 37, "absorption_of_a_small_sphere_in_water_um2_per_um3": {"400 to 700 nm": 28, "700 to 1350 nm": 15}, "mean_interband_ε2_from_800_to_2500_nm": 20}, "ground_state": {"method": "r²SCAN", "program": "dft", "energy_above_hull_meV_per_atom": 107, "magnetic_order": "none"}, "notes_on_the_results": {"notes": ["The mean ε₁ first rises through zero at 1.83 eV, but with an ε₂ of 5.3 that is too damped to count as a plasmon. The lowest zero that is sharp, or has little loss, is the plasmon at 8.01 eV.", "Up to 8 eV, the mean ε₂ of the transitions between bands has local peaks of 14 at 2.4 eV and 1.7 at 6.7 eV. It is already over 1 at 0.3 eV, the lowest energy that is looked at, so no onset is given. A clear window, in which it stays under 1 just above the plasmon, is looked for only where the plasmon lies under 5 eV.", "Between 0.5 and 5 eV, a small sphere of it in water absorbs with its most prominent peak at 4.20 eV, where its cross-section for each volume is 127 μm² per μm³ and ε is −2.1 + 2.8i. The sphere's plasmon needs ε₁ near −3.5 and a small ε₂."]}, "run_times": {"this_property": ["r²SCAN single point with independent-particle optics (4 atoms, 432 k-points, 74 bands, k·p interpolation between the k-points): 31 s on 4 vCPUs (Intel Xeon)."]}}